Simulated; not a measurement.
{"formula": "Tl2Ca3O6", "space_group": "Pbam", "property": "relaxed structure and formation energy", "method": {"name": "r²SCAN", "program": "our DFT code", "known_error": "On oxides and halides in our tests, it missed measured formation enthalpies by 0.07 eV per atom and volumes by 1% on average. Its competing phases and elements may have used any of our builds. Put on one zero, their energies agreed within 0.13 meV per atom in nine of ten, but about one magnetic run in fifty ended in another state."}, "notes": ["A learned potential took the relaxation's first steps, and DFT finished it. No distortion of lower symmetry was looked for, except any that an order of spins or orbitals brings, so the crystal may be unstable against one.", "The values with spin–orbit coupling rest on a further run, with no atom moved. All the others leave it out. In our tests on six compounds, our DFT code and VASP differed by 0.01 eV per atom on average in the coupling's effect on the formation energy.", "The hull is built from a list of measured and predicted phases of these elements, in the same method. Most of those were relaxed by a learned potential and then loosely by DFT, which in a few left the potential's cell as it was.", "Without spin–orbit coupling, which lowers free atoms of Tl, Pb, Bi and Po, the cohesive energy is too high.", "A label such as Tl1 counts that element's sites, in the structure's order.", "The formation energy is relative to hcp Tl, fcc Ca and O₂ molecules.", "Our list of phases has no other structure of this formula, so none was compared."], "structure": {"cell": {"a": 11.266, "b": 16.521, "c": 3.337}, "sites": [["Tl", "4g", 0.0851, 0.1481, 0], ["Tl", "4g", 0.1348, 0.5454, 0], ["Ca", "4h", 0.1036, 0.3539, 0.5], ["Ca", "4h", 0.1339, 0.9595, 0.5], ["Ca", "4h", 0.1717, 0.7256, 0.5], ["O", "2a", 0, 0, 0], ["O", "2d", 0, 0.5, 0.5], ["O", "4g", 0.0535, 0.6599, 0], ["O", "4g", 0.191, 0.2613, 0], ["O", "4g", 0.2188, 0.4321, 0], ["O", "4h", 0.0421, 0.8333, 0.5], ["O", "4h", 0.2156, 0.0956, 0.5]], "relaxed_in": "r²SCAN", "before_relaxation": {"source": "a measured one from the Crystallography Open Database", "space_group": "Pbam", "cell": {"a": 11.253, "b": 16.513, "c": 3.335}, "sites": [["Tl", "4g", 0.0863, 0.1493, 0], ["Tl", "4g", 0.1351, 0.5458, 0], ["Ca", "4h", 0.1033, 0.3549, 0.5], ["Ca", "4h", 0.1346, 0.9586, 0.5], ["Ca", "4h", 0.17, 0.7255, 0.5], ["O", "2a", 0, 0, 0], ["O", "2d", 0, 0.5, 0.5], ["O", "4g", 0.0529, 0.6606, 0], ["O", "4g", 0.1918, 0.2602, 0], ["O", "4g", 0.22, 0.4325, 0], ["O", "4h", 0.0416, 0.8335, 0.5], ["O", "4h", 0.2178, 0.0945, 0.5]]}}, "values": {"formation_energy_eV_per_atom": -2.131, "energy_above_hull_meV_per_atom": 0, "cohesive_energy_eV_per_atom": 4.63, "band_gap_eV": 1.09, "gap_is_direct": true, "least_direct_gap_eV": 1.09, "density_g_per_cm3": 6.68, "volume_Å3_per_atom": 14.12, "magnetic_order": "none", "formation_energy_with_spin_orbit_eV_per_atom": -2.116, "band_gap_with_spin_orbit_eV": 1.09, "least_direct_gap_with_spin_orbit_eV": 1.09, "dimensions_of_bonding": 3, "is_polar": false, "nearest_neighbours_Å": {"Tl–O": 2.1, "Ca–O": 2.3}, "neighbours": {"Tl1": "6 O (3 at 2.22, 2 at 2.39 and 1 at 2.63 Å)", "Tl2": "6 O (2 at 2.10, 2 at 2.38 and 2 at 2.51 Å, the nearest two 179° apart)", "Ca1": "7 O at 2.44 to 2.68 Å", "Ca2 and Ca3": "6 O at 2.30 to 2.50 Å [CaO₆ octahedron, angles 83 to 103°]", "O1": "4 Ca at 2.35 Å and 2 Tl at 2.63 Å", "O2": "4 Tl at 2.38 Å and 2 Ca at 2.68 Å", "O3, O4 and O5": "1 Tl at 2.10 to 2.22 Å and 4 Ca at 2.35 to 2.48 Å", "O6": "2 Tl at 2.22 Å and 2 Ca at 2.30 and 2.33 Å", "O7": "4 Tl (2 at 2.39 and 2 at 2.51 Å) and 2 Ca at 2.43 and 2.50 Å"}, "shortest_distances_of_other_pairs_Å": {"Ca–Ca": 3.3, "Tl–Tl": 3.34, "Tl–Ca": 3.4}, "lowest_mixture_of_other_formulas": [{"formula": "Tl2Ca2O5", "space_group": "Cmc2_1", "share_of_atoms": 0.818, "formation_energy_eV_per_atom": -1.886, "structure_is_from": "the Materials Project"}, {"formula": "CaO", "space_group": "Fm-3m", "share_of_atoms": 0.182, "formation_energy_eV_per_atom": -3.219, "structure_is_from": "the Materials Project"}], "energy_above_that_mixture_meV_per_atom": -2}, "measured": ["Measured at an unlisted temperature: a = 11.253 Å, b = 16.513 Å and c = 3.335 Å (Berastegui et al., Solid State Sciences 6, 433, 2004; COD 1535185). The relaxed volume is 0.2% larger. In the measured cell, the relaxed fractional coordinates put every atom within 0.04 Å of its measured place.", "Measured: volume 14.08 Å³/atom (diffraction)."], "notes_on_the_results": {"notes": ["Through its 6 O, Tl1 shares edges with 3 Tl and 6 Ca, and corners with 3 Tl (Tl–O–Tl 176 to 180°) and 4 Ca. Through its 6 O, Tl2 shares edges with 4 Tl and 8 Ca, and corners with 4 Tl (Tl–O–Tl 176 to 180°). Through its 7 O, Ca1 shares faces with 2 Ca, edges with 4 Tl and 3 Ca, and corners with 2 Tl and 7 Ca. Through its 6 O, Ca2 shares edges with 6 Tl and 4 Ca, and corners with 6 Ca (Ca–O–Ca 114 to 180°). Through its 6 O, Ca3 shares edges with 4 Tl and 4 Ca, and corners with 2 Tl and 6 Ca (Ca–O–Ca 114 to 172°).", "The relaxed crystal is itself among the listed phases, one from the Materials Project, and the Materials Project or the COD lists a sample in its space group.", "No moments survive from a start with parallel spins.", "The band gap is direct, at Γ.", "At its size, the gap in r²SCAN is typically 20 to 40% too narrow, by our tests, and can be under half the real one."]}, "run_times": {"relaxation_and_ground_state": ["The learned potential PET-MAD, first guess at the structure, which DFT may not use (44 atoms): 17 s on 4 vCPUs (AMD EPYC).", "Our DFT code, r²SCAN single point, 3 runs (44 atoms): from 31 s (10 k-points) to 74 s (20 k-points, spin-polarised) on 4 vCPUs, summing to 2.4 min.", "Our DFT code, r²SCAN relaxation (44 atoms, 20 k-points, 4 steps): 47 s on 4 vCPUs (Intel Xeon Platinum 8488C).", "Our DFT code, r²SCAN single point with band energies, 2 runs (44 atoms, 20 k-points): 24 s (bands at 4 k-points) and 51 s (bands at 39 k-points) on 4 vCPUs.", "Our DFT code, r²SCAN+SOC single point with band energies (44 atoms, 10 k-points, bands at 11 k-points): 69 s on 4 vCPUs (AMD EPYC 9R45).", "Together these used 23 vCPU-minutes."]}}